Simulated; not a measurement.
{"formula": "NiAgZn2", "space_group": "R-3m", "property": "optical response and colour of a metal", "method": {"name": "r²SCAN", "program": "dft", "known_error": "In our tests on 21 metals, its reflectance near 633 nm missed the measured one by 4 percentage points in the median, but by 19 to 28 in copper, TiN and AuAl₂, and in an earlier test by 38 in VN."}, "notes": ["The spectrum is that of independent particles, without local fields or spin–orbit coupling. The free electrons' damping isn't calculated, but taken as 0.1 eV. The transitions between bands are smeared by 0.1 eV, and their lifetimes, which would smooth peaks and dips, are left out.", "A reflectance is a flat surface's at normal incidence, and the colour is that of its mirror reflection in daylight. They and ε are means over polarisations. The film is free-standing and has that mean ε, and the sunlight is AM1.5G. The sphere is far smaller than the wavelength, and a value for a range is a mean over photon energy. The dip is the lowest clear local minimum from 390 to 750 nm, and its place is only rough.", "r²SCAN puts the filled d bands of Ag too high, so any transitions from them begin too low, in a true metal by some tenths of an eV.", "The lowest plasmon is taken as the first energy at which ε₁ rises through zero with an ε₂ under 2, or under 5 if that zero is sharp. The strongest peak of energy loss can lie far higher. Over 8 eV ε₁ often grazes zero, so the plasmon can be many eV wide, and another zero could have counted. Its energy hasn't been tested against measurement."], "values": {"unscreened_plasma_energy_of_free_electrons_eV": 6.91, "least_unscreened_plasma_energy_over_polarisations_eV": 6.39, "polarisation_of_plasmon_and_onset": "along c", "lowest_plasmon_eV": 10.6, "interband_onset_eV": null, "reflectance_percent": {"450 nm": 58, "550 nm": 51, "633 nm": 59, "650 nm": 60}, "permittivity_at_633_nm": {"ε1": -4.9, "ε2": 12}, "dip_in_reflectance": {"wavelength_nm": 540, "reflectance_percent": 51}, "interband_ε2": {"0.5 eV": 44, "0.75 eV": 39, "1 eV": 29, "1.25 eV": 19, "1.5 eV": 14, "2 eV": 12, "3 eV": 17, "5 eV": 5.2}, "plasmonic_quality_−ε1/ε2_at_633_nm": 0.41, "colour_CIELAB": {"L*": 78, "a*": 5, "b*": -4, "C*": 7}, "sunlight_absorbed_by_an_opaque_piece_percent": 32, "daylight_through_a_10_nm_film_percent": 30, "width_of_hyperbolic_range_eV": 0.0, "absorption_of_a_small_sphere_in_water_um2_per_um3": {"400 to 700 nm": 15, "700 to 1350 nm": 5.1}, "mean_interband_ε2_from_800_to_2500_nm": 29}, "structure": {"cell": {"a": 2.757, "c": 25.205}, "sites": [["Ni", "3a", 0, 0, 0], ["Ag", "3b", 0, 0, 0.5], ["Zn", "6c", 0, 0, 0.2584]], "relaxed_in": "r²SCAN", "starting_structure": "a calculated one from the Alexandria database"}, "ground_state": {"method": "r²SCAN", "program": "dft", "energy_above_hull_meV_per_atom": 122, "magnetic_order": "none"}, "notes_on_the_results": {"notes": ["The free electrons' plasma energy is 6.91 eV (6.4 across c and 7.8 along c). The plasmon is given for light polarised along c, where the crystal conducts best. With the transitions between bands, the lowest plasmon lies at 10.60 eV, where that polarisation's ε₁ rises through zero and ε₂, with the free electrons' part, is 1.6.", "Up to 8 eV, the mean ε₂ of the transitions between bands has a local peak of 19 at 2.6 eV. For light polarised along c, the ε₂ of the transitions between bands is already over 1 at 0.3 eV, the lowest energy that is looked at, so no onset is given. A clear window, in which it stays under 1 just above the plasmon, is looked for only where the plasmon lies under 5 eV.", "At 633 nm, by axis, ε is 0.30 + 14i across c and −15 + 8.0i along c. Depending on the polarisation, it reflects 48% across c and 81% along c, a contrast of 33 points.", "The absorption of a small sphere of it in water has no strong, clear peak between 0.5 and 5 eV, but rises to 97 μm² per μm³ by 5 eV. The sphere's plasmon needs ε₁ near −3.5 and a small ε₂.", "From 1.95 eV to 2.56 eV, ε₁ is negative for one polarisation and positive for another. But to count as hyperbolic it has to be larger in size than ε₂ in both, and no such range is 0.05 eV wide. Within that stretch it comes nearest at 2.28 eV, where ε is 4.3 + 18i across c and −5.2 + 11i along c."]}, "run_times": {"this_property": ["r²SCAN single point with independent-particle optics (4 atoms, 1,024 k-points, 55 bands, k·p interpolation between the k-points): 52 s on 4 vCPUs (Intel Xeon)."]}}